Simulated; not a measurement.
{"step": "SiCl4* → SiCl3* + Cl*", "covered_by": "CH2CHCH2*, 4 in the cell, or 2.5 a nm²", "face": "IrSi(011)", "about": "Part of a network of reactions for the thermal atomic layer deposition of IrSi on itself. The slab was cut from the crystal at rev-vdW-DF2's lattice (a = 5.556, b = 3.295, c = 6.265 Å), and is 7.4 Å thick, with its lowest 50% of atoms held and Si outermost. In rev-vdW-DF2 it had the lowest surface energy, by only 1 to 3%, of 38 endings of 9 low-index faces that aren't polar, each in its smallest cell, at chemical potentials midway between those of the film's equilibria with its two neighbouring solids. In rev-vdW-DF2's tests of this slab with Cl, CO and an adatom, a finer k-mesh than the energies' moved an energy of adsorption by up to 0.03 eV (1.6%), and more held layers by 0.07 eV (4.1%), where the percentages are of those energies' mean size.", "method": "Plane-wave PAW DFT in our DFT code. rev-vdW-DF2 made the structures and vibrations, from starts that learned potentials proposed, and r²SCAN+rVV10, optB88-vdW and RPBE are single points on those structures. optB88-vdW is close kin to rev-vdW-DF2, so their agreement shows little. RPBE has no dispersion, so it binds large fragments too weakly, to the slab and to each other. A star marks what is adsorbed. Energies are electronic, with no zero-point energy unless they say so. PET-MAD ran with D3 dispersion. The slab is Ir48Si48, with its lowest 48 atoms held, in a cell of 1.57 nm² by 27.5 Å, with a dipole correction. Its k-mesh is 2×2 shifted for structures and 2×2 shifted for energies, which are extrapolated from a Gaussian smearing of 0.2 eV. Each energy had a search for lower electronic states. rev-vdW-DF2's also tested for a magnet, and the other methods have spin only where it found one. In a bond or a structure the slab's atoms are marked (s) and the layer's (l), and z is from the slab's highest atom under the layer alone. Atoms count as bonded within 1.22 times the sum of their covalent radii plus 0.1 Å, and hollows of different stacking aren't told apart. Wavenumbers are with the slab held still, so by the reduced mass the stretch of a bond to one of its atoms is too low, by up to about half where that atom is much the lighter. The layer is held still too, so the stretch of a heavy atom's bond to one of its light atoms can be several times too low. The layer's copies are spectators, and whatever the equation names is added to them. Every structure has that same count, which stay whole on the slab but are arranged anew, and its energy is taken against the layer alone, as its own search arranged it, which needn't be the lowest way. What is added can squeeze the spectators into the rest of a small cell, which can cost more than on a wide face at this coverage. Only a metal atom that is added, bare or in a complex, may bond to spectators, and not if one of its ligands is their like. Any other bond to one counts as another species, and so as another step. Whether such a layer would form, or last at a process's temperature, isn't tested here. Each reactant and product is at its lowest found, in a cell of its own with the whole layer. But SiCl4* was sought by landing the free molecule, so a lower form may lie behind a barrier. A path may pass through such a form, and the values still count from the given one.", "the_layer_alone_in_rev-vdW-DF2": {"copies_by_their_bonds": {"C to 1 Ir; C to 1 Si (×2)": 4}}, "search": "The learned potential PET-MAD began 18 scans and 40 guesses with the bonds half made, tried tops in 112 further arrangements of the spectators, and refined the lowest. DFT tried 3 of its lowest paths, and a lower one may exist. Moves between sites, of the spectators too, are taken to be faster than the step.", "known_errors": ["Against 15 barriers of small molecules on Ru, Rh, Ir and NiAl, derived from measurements (three are those of functionals that match molecular beams, one of them RPBE), the mean absolute error was 0.41 eV (46% of the mean size) in rev-vdW-DF2, 0.50 (55%) in r²SCAN+rVV10, 0.35 (39%) in optB88-vdW and 0.16 (18%) in RPBE. On average rev-vdW-DF2 put the 7 from the gas 0.56 eV (77%) too low, the 5 splittings on the surface 0.29 eV (31%) too low and the 3 recombinations 0.28 eV (22%) too high. In rev-vdW-DF2, 29 differences between them of over 0.2 eV (0.87 on average) were 58% off, and 86% had the right sign. So rev-vdW-DF2 missed our pass mark (0.2 eV and 25%, with differences under 50% off and 85% right in sign). RPBE met it. Trends between faces are barely tested. No measured case had a halogen, a precursor or a large ligand, or was on Mo or a silicide.", "That check is of clean faces. Among spectators only two values were checked, water's binding among O on Ru and CO's barrier to burning among O on Rh (with 0.44 of a layer, against the measured 0.5), and the mean absolute error was 0.18 eV (20% of the mean size) in rev-vdW-DF2, 0.33 (37%) in r²SCAN+rVV10, 0.18 (21%) in optB88-vdW and 0.27 (30%) in RPBE. These are too few for a pass.", "A lower arrangement may exist. A fragment that is no step's reactant has seldom had such a start.", "Of 161 random states and tops on covered faces, a search twice as long from another seed found one lower by over 0.1 eV for 29 (18%), by 1.12 eV at most, and only a higher one for 25. It found one for 1 of the 2 that had none.", "In 14 random cases with no spin in the narrower cells, VASP's r²SCAN+rVV10 gave the saddles' heights over their two ends within 0.008 eV of this program's on average (1.0% of their mean size), and 0.04 eV at worst."], "outcome": "The top is a saddle that was converged on DFT's forces, with a negative curvature along its mode. DFT relaxations from its two sides gave the structures before and after it. Those could stop at 0.05 eV/Å, so either may be a shelf and no true minimum.", "top_above_the_reactants_eV": {"covered": {"rev-vdW-DF2": 1.3, "r²SCAN+rVV10": 1.61, "optB88-vdW": 1.09, "RPBE": 1.78, "range": "0.69 eV, 48% of their mean size (0.52 eV without RPBE)"}, "clean": {"rev-vdW-DF2": 0.79, "r²SCAN+rVV10": 0.81, "optB88-vdW": 0.88, "RPBE": 1.1}}, "top_above_the_free_molecule_eV": {"covered": {"rev-vdW-DF2": 0.91, "r²SCAN+rVV10": 1.18, "optB88-vdW": 0.55, "RPBE": 2.09, "range": "1.54 eV, 130% of their mean size (0.63 eV without RPBE)", "signs": "agree"}, "clean": {"rev-vdW-DF2": 0.35, "r²SCAN+rVV10": 0.29, "optB88-vdW": 0.33, "RPBE": 1.38}}, "rise_of_the_top_from_the_clean_face_eV": {"rev-vdW-DF2": 0.55, "r²SCAN+rVV10": 0.89, "optB88-vdW": 0.21, "RPBE": 0.71, "range": "0.68 eV, 115% of their mean size (0.68 eV without RPBE)", "signs": "agree"}, "rates": {"about": "By transition-state theory, at kT/h over the highest in free energy of the top and the two sides, with no tunnelling, diffusion or count of equivalent paths. Where two fragments meet, a constant is per site, and is to be multiplied by both coverages. The adsorbate's atoms vibrate harmonically on a rigid slab, with imaginary modes and those under 50 cm⁻¹ raised to that, which understates the entropy of what is loosely bound. They leave out the layer's own vibrations and the entropy of its arrangements. The products apart have no energy here, so no rise to them is counted.", "°C": [200, 300, 400], "forward": {"rev-vdW-DF2_zero_point_change_to_the_top_eV": -0.03, "rev-vdW-DF2_prefactor_over_the_top_at_300_°C_per_s": "1.9e+12", "log10_rate_constant_per_s": {"rev-vdW-DF2": [-1.3, 1.1, 2.8], "r²SCAN+rVV10": [-4.6, -1.7, 0.4], "optB88-vdW": [1.0, 3.0, 4.4], "RPBE": [-6.4, -3.1, -0.8], "range": [7.4, 6.1, 5.2], "range_without_RPBE": [5.6, 4.7, 4.0]}}, "from_the_gas": {"about": "Of an ideal gas that is trapped at every collision, and then either leaves or takes this step, on 15 sites a nm². It assumes a free way to where the path begins, which may be a ready hole in the layer, so the real chance may be orders of magnitude lower.", "collisions_per_site_and_s_at_10_Pa": [6200.0, 5600.0, 5200.0], "log10_chance_per_collision_if_the_way_in_is_free": {"rev-vdW-DF2": [-13.6, -11.7, -10.3], "r²SCAN+rVV10": [-16.5, -14.1, -12.4], "optB88-vdW": [-9.7, -8.5, -7.6], "RPBE": [-26.2, -22.1, -19.2], "range": [16.5, 13.6, 11.6], "range_without_RPBE": [6.8, 5.6, 4.8]}}}, "in_rev-vdW-DF2": {"apart": {"SiCl4*": "it lies clear of the slab", "Cl*": "Cl to 1 Si"}, "along_the_path": {"before": {"eV_against_the_top_on_the_structures_mesh": -0.82, "parting_Si2–Cl5_Å": 2.04, "bonded": "it lies clear of the slab"}, "top": {"eV_against_the_top_on_the_structures_mesh": 0.0, "parting_Si2–Cl5_Å": 2.14, "bonded": "Si to 1 Si"}, "after": {"eV_against_the_top_on_the_structures_mesh": -1.17, "parting_Si2–Cl5_Å": 4.25, "bonded": "Si to 1 Si; Cl to 2 Ir"}}, "at_the_top": {"bonds_to_the_slab_Å": {"Si2–Si(s)": [2.84]}, "own_bonds_Å": {"Cl1–Si2": 2.1, "Si2–Cl3": 2.09, "Si2–Cl4": 2.1, "Si2–Cl5": 2.14}, "bader_charge_e": -0.34, "bader_charges_e": {"Cl1": -0.72, "Si2": 2.5, "Cl3": -0.71, "Cl4": -0.72, "Cl5": -0.69}, "work_function_eV": {"the_layer_alone": 4.29, "with_it": 5.04}, "wavenumbers_cm-1": "109i 27 31 53 64 90 121 142 148 211 219 305 435 486 506", "to_the_nearest_spectators_Å": ["Cl3–H(l) 2.47", "Cl3–H(l) 2.60", "Cl4–H(l) 2.61"], "structure_Å": "Cl1 0.00 0.00 4.86; Si2 0.04 -0.63 2.85; Cl3 -0.16 -2.68 3.20; Cl4 2.04 -0.13 2.47; Cl5 -1.63 0.60 2.29; Si(s) -0.20 -1.11 0.06; H(l) -2.48 -2.87 2.36; H(l) 1.60 -3.65 1.55; H(l) 4.60 0.15 2.05"}}, "notes": ["In RPBE the reactant lies above the free molecule at this structure, so barriers and rates from that state mean little there."], "run_times": ["a search for a fragment's layers with the learned potential PET-MAD (208 atoms): 10,047 s on 16 vCPUs (AMD EPYC).", "anneals by molecular dynamics, and relaxations with a learned potential, and not DFT (128 atoms): 137 s on one shared H100.", "relaxations with a learned potential, and not DFT (128 atoms): 2 s on one shared H100.", "rev-vdW-DF2 relaxation of a slab in our DFT code, 4 runs (128 atoms): 119 to 173 s each on 16 vCPUs (AMD EPYC).", "rev-vdW-DF2 single point on a slab in our DFT code, with a search for lower electronic states, 4 runs (128 to 133 atoms): 56 to 772 s each on 16 vCPUs (AMD EPYC, Intel Xeon).", "a search for a fragment's poses with the learned potential PET-MAD (101 atoms): 431 s on 16 vCPUs (AMD EPYC).", "a search for a step's saddles with the learned potential PET-MAD, 2 runs (101 to 133 atoms): 592 to 2,488 s each on 16 vCPUs (AMD EPYC).", "a search for a fragment's poses among spectators with the learned potential PET-MAD (133 atoms): 506 s on 16 vCPUs (AMD EPYC).", "rev-vdW-DF2 search for a saddle and its ends in our DFT code, with the learned potential PET-MAD choosing the steps (133 atoms): 1,507 s on 16 vCPUs (AMD EPYC).", "r²SCAN+rVV10 single point on a slab in our DFT code, with a search for lower electronic states, 2 runs (128 to 133 atoms): 270 to 560 s each on 16 vCPUs (Intel Xeon).", "optB88-vdW single point on a slab in our DFT code, with a search for lower electronic states, 2 runs (128 to 133 atoms): 45 to 230 s each on 16 vCPUs (AMD EPYC, Intel Xeon).", "RPBE single point on a slab in our DFT code, with a search for lower electronic states, 2 runs (128 to 133 atoms): 44 to 83 s each on 16 vCPUs (Intel Xeon).", "rev-vdW-DF2 force constants of an adsorbate by finite differences in our DFT code (133 atoms): 1,062 s on 16 vCPUs (Intel Xeon)."]}